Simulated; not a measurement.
{"formula": "BaAgSeF", "space_group": "P4/nmm", "property": "relaxed structure and formation energy", "method": {"name": "r²SCAN", "program": "dft", "known_error": "On compounds other than oxides and halides in our tests, it missed measured formation enthalpies by 0.06 eV per atom and volumes by 1.6% on average. Its competing phases and elements may have used any of our builds. Put on one zero, their energies agreed within 0.13 meV per atom in nine of ten, but about one magnetic run in fifty ended in another state."}, "notes": ["A learned potential took the relaxation's first steps, and DFT finished it. No distortion of lower symmetry was looked for, except any that an order of spins or orbitals brings, so the crystal may be unstable against one.", "The hull is built from a list of measured and predicted phases of these elements, in the same method. Most of those were relaxed by a learned potential and then loosely by DFT, which in a few left the potential's cell as it was.", "In our tests the cohesive energies of 22 transition metals missed by 0.4 eV per atom on average, and a compound carries its elements' errors in proportion.", "The formation energy is relative to fcc Ag, bcc Ba, trigonal Se and F₂ molecules.", "Our list of phases has no other structure of this formula, so none was compared.", "r²SCAN puts Cu's and Ag's filled d levels too high, so such a compound's gap is typically 0.6 to 1.1 eV too narrow, and can close."], "structure": {"origin_choice": 2, "cell": {"a": 4.354, "c": 9.489}, "sites": [["Ag", "2a", 0.75, 0.25, 0], ["Ba", "2c", 0.25, 0.25, 0.3411], ["Se", "2c", 0.25, 0.25, 0.8185], ["F", "2b", 0.75, 0.25, 0.5]], "relaxed_in": "r²SCAN", "before_relaxation": {"source": "a calculated one from the Materials Project", "space_group": "P4/nmm", "origin_choice": 2, "cell": {"a": 4.413, "c": 9.527}, "sites": [["Ag", "2a", 0.75, 0.25, 0], ["Ba", "2c", 0.25, 0.25, 0.3396], ["Se", "2c", 0.25, 0.25, 0.8192], ["F", "2b", 0.75, 0.25, 0.5]]}}, "values": {"formation_energy_eV_per_atom": -2.28, "energy_above_hull_meV_per_atom": 0, "cohesive_energy_eV_per_atom": 4.36, "band_gap_eV": 1.75, "gap_is_direct": true, "least_direct_gap_eV": 1.75, "density_g_per_cm3": 6.33, "volume_Å3_per_atom": 22.49, "magnetic_order": "none", "dimensions_of_bonding": 3, "is_polar": false, "nearest_neighbours_Å": {"Ba–F": 2.65, "Ag–Se": 2.78}, "neighbours": {"Ag": "4 Se at 2.78 Å and 4 Ag at 3.08 Å [AgSe₄ tetrahedron, angles 103 to 113°]", "Ba": "4 F at 2.65 Å and 4 Se at 3.43 Å", "Se": "4 Ag at 2.78 Å and 4 Ba at 3.43 Å", "F": "4 Ba at 2.65 Å"}, "shortest_distances_of_other_pairs_Å": {"Ag–Ba": 3.9}, "lowest_mixture_of_other_formulas": [{"formula": "BaAg2Se2", "space_group": "Pnma", "share_of_atoms": 0.625, "formation_energy_eV_per_atom": -1.051, "structure_is_by_analogy": true}, {"formula": "BaF2", "space_group": "Fm-3m", "share_of_atoms": 0.375, "formation_energy_eV_per_atom": -4.183, "structure_is_from": "the Materials Project"}], "energy_above_that_mixture_meV_per_atom": -55}, "notes_on_the_results": {"notes": ["Through its 4 Se, Ag shares edges with 4 Ag and 4 Ba, and corners with 4 Ag (Ag–Se–Ag 103°) and 8 Ba. Through its 4 Se and 4 F, Ba shares faces with 4 Ba, edges with 4 Ag and 4 Ba, and corners with 8 Ag and 4 Ba.", "The relaxed crystal is itself among the listed phases, one from the Materials Project, and the Materials Project or the COD lists a sample in its space group.", "No moments survive from a start with parallel spins.", "The band gap is direct, at Γ."]}, "run_times": {"relaxation_and_ground_state": ["r²SCAN single point, 2 runs (8 atoms): 5 s (64 k-points, spin-polarised) and 6 s (216 k-points) on 4 vCPUs (AMD EPYC).", "r²SCAN relaxation (8 atoms, 64 k-points, 5 steps): 6 s on 4 vCPUs (AMD EPYC).", "r²SCAN single point with band energies, 2 runs (8 atoms, 64 k-points): 4 s (bands at 3 k-points) and 7 s (bands at 58 k-points) on 4 vCPUs (AMD EPYC).", "Together these used 1.9 vCPU-minutes."]}}